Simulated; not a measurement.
{"material": "A free film of tetragonal (P4₂/nmc) Hf0.5Zr0.5O2 with (101) faces, 5 layers of cations thick, at its crystal's own lattice, with 2 × (O replaced by 2 F) on each face of the cell", "series": ["A free film of tetragonal (P4₂/nmc) Hf0.5Zr0.5O2 with (101) faces, 5 layers of cations thick, at its crystal's own lattice, with both faces ended alike. What changes is the ending.", "A free film of a compound in the phase tetragonal (P4₂/nmc) with (101) faces, 5 layers of cations thick, at its crystal's own lattice, with 2 × (O replaced by 2 F) on each face of the cell. What changes is the compound.", "A free film of Hf0.5Zr0.5O2 with faces that come from the fluorite cube's {111}, 5 layers of cations thick, at its crystal's own lattice, with 2 × (O replaced by 2 F) on each face of the cell. What changes is the phase and its face.", "A free film of tetragonal (P4₂/nmc) Hf0.5Zr0.5O2 with (101) faces, 5 layers of cations thick, at its crystal's own lattice, with n × (O replaced by 2 F) on each face of the cell. What changes is the number n."], "method": "Plane-wave PAW DFT in VASP 6.6.1, with static nuclei and a 600 eV cutoff, on a neutral periodic film of Hf10Zr10O36F8 with 14 Å of vacuum and a dipole correction. It was cut from the crystal's r²SCAN+rVV10 structure (indexed on a cell of 3.580, 3.580 and 5.181 Å at 90.0°, 90.0° and 90.0°), with a face of 7.159 × 7.243 Å at 60.4°. Hf and Zr fill alternate planes, which cross the film. Energies are on a 1×2 k-mesh that is shifted off Γ. Levels are on a 2×2 one with Γ, which can miss a band's edge, and so are HSE06's energies, as differences from r²SCAN+rVV10's. One-shot HSE06 is HSE06's energy and levels on r²SCAN+rVV10's orbitals, without self-consistency. There is no vibrational energy, substrate or electrode. The learned potential PET-MAD, with an electrostatic term of ours, relaxed 1038 arrangements of a face on 1 cut of the crystal, with the inside held, and then 37 whole films. It also relaxed 1 start made from the forms that like films take at another thickness or strain, in a smaller cell or in a like compound, or from its own with Hf and Zr exchanged. With steps from PET-MAD, r²SCAN+rVV10 relaxed 1 structure. No larger cell was searched, and no other phase unless this film or a like one fell into it. Every atom was free, with no symmetry. The other functionals' values are single points on that structure and on its crystal's. By our own marks, a film keeps its phase if at most a twentieth of its middle layers' bonds break, as few are new, and as vectors they lie within 0.3 Å of the crystal's on average, and keep 40% of the differences between their lengths. A bond that moves by over 1.2 Å counts as broken.", "known_errors": ["We have no measured energy for this sort of ending.", "The crystals' ionisation energies in HSE06, one-shot or self-consistent, against 9 from photoemission on oxides and GaN: 7% off on average (our mark is 10%), and 3 are too large in size; the changes between them are 71% off (mark 50%), and 24 of 27 go the right way. This missed our marks.", "A search with twice the effort, from another seed, found a lower form, by over 0.02 J/m², in 3 of 34 films with an ending or moved ions that keep their phase. The largest gain was 0.09 J/m², or 8% of their mean surface energy.", "The records give the forms so found, but a film with no such start may have missed as much.", "In PBEsol, Quantum ESPRESSO's energies for each area differ from VASP's by 1.1% on average, in 82 of our bare films.", "On average over the 306 of our bare Hf0.5Zr0.5O2 films that had both, one-shot HSE06 differs from self-consistent HSE06 by 0.2% in the energy for each area, +0.05 eV (+0.6%) in the ionisation energy and +0.13 eV (+2.4%) in the gap."], "doubts": ["Some of these results are doubtful; see the notes after them."], "thickness_at_the_crystal's_density_nm": 1.47, "r²SCAN+rVV10_phase": "Of the 64 bonds that its middle has as cut, it has broken 0, and it has made 0 new. As vectors they lie 0.07 Å from the crystal's, and have 113% of the differences between their lengths. The coordination there is 6.4. So it keeps its phase.", "energies": {"about": "The film's energy over that of its crystal and the gases, for the area of its two faces, so it's their mean. The cell takes up 8 HF and gives off 4 H2O, as free molecules at 0 K.", "surface_energy_J_per_m2": {"r²SCAN+rVV10": -0.114, "r²SCAN": -0.33, "PBEsol": -0.218, "LDA": -0.123, "one-shot HSE06": -0.308}, "the_compound's_usual_phase": "monoclinic (P2₁/c)", "the_film's_energy_over_that_phase's_crystal_and_the_gases_meV_per_cation": {"r²SCAN+rVV10": 62.9, "r²SCAN": 21.3, "PBEsol": 45.2, "LDA": 50.2, "one-shot HSE06": 39.2}, "its_own_crystal's_part_of_that_meV_per_cation": {"r²SCAN+rVV10": 94.9, "r²SCAN": 114.1, "PBEsol": 106.6, "LDA": 84.7, "one-shot HSE06": 125.9}, "coverage": "4.44 × (O replaced by 2 F) per nm²", "energy_of_the_change_from_the_bare_film_eV": {"for": "each (O replaced by 2 F)", "r²SCAN+rVV10": -2.281, "r²SCAN": -2.259, "PBEsol": -2.019, "LDA": -2.204, "one-shot HSE06": -2.094, "methods_agree_on_the_sign": "yes"}}, "r²SCAN+rVV10_stress": {"about": "The film's stress beyond its crystal's, as the mean of its two faces. It's positive where a face would shrink, and x is along the cell's first axis.", "surface_stress_N_per_m": {"xx": 1.54, "yy": 3.42, "xy": -0.01}}, "levels_eV": {"the_top's_vacuum_over_the_bottom's": {"r²SCAN+rVV10": -0.04, "r²SCAN": -0.04, "PBEsol": -0.02, "LDA": -0.05}, "about_the_edges": "Against the vacuum beside each face. The film's own edges are its last filled and first empty levels, wherever in the film they lie. The crystal's edges are those of the bulk, placed by the mean potential at the middle layers' cations, so they leave out surface states and confinement.", "the_film's_own_edges": {"r²SCAN+rVV10": {"top": {"ionisation_energy": 9.19, "electron_affinity": 4.19}, "bottom": {"ionisation_energy": 9.23, "electron_affinity": 4.22}, "gap": 5.01}, "one-shot HSE06": {"top": {"ionisation_energy": 9.93, "electron_affinity": 3.68}, "bottom": {"ionisation_energy": 9.97, "electron_affinity": 3.71}, "gap": 6.26}}, "the_crystal's_edges": {"r²SCAN+rVV10": {"top": {"ionisation_energy": 9.15, "electron_affinity": 4.32}, "bottom": {"ionisation_energy": 9.18, "electron_affinity": 4.36}, "gap": 4.82}, "one-shot HSE06": {"top": {"ionisation_energy": 9.85, "electron_affinity": 3.82}, "bottom": {"ionisation_energy": 9.88, "electron_affinity": 3.85}, "gap": 6.03}}, "change_in_the_crystal's_ionisation_energy_from_the_bare_film_as_the_faces'_mean": {"r²SCAN+rVV10": 1.53, "one-shot HSE06": 1.53, "methods_agree_on_the_sign": "yes"}}, "r²SCAN+rVV10_structure": {"about": "Coordinations are Hoppe's effective ones, with their weighted bond lengths. An anion's charge is Bader's, with its hydrogens'. A face's anions are those down to 1.2 Å under its outer layer of cations.", "space_group_within_0.05_A": "Cm", "its_cut_leaves_two_like_faces": true, "the_crystal": {"coordination": 6.7, "bond_A": 2.15, "bader_charge_e": 2.68, "anions": ["8 O on 4 cations at 2.22 Å, -1.34 e"]}, "layers_of_cations_from_the_top": {"coordination": [5.4, 6.3, 6.4, 6.2, 5.4], "bond_A": [2.078, 2.135, 2.14, 2.135, 2.077], "bader_charge_e": [2.69, 2.68, 2.68, 2.68, 2.69]}, "spacings_between_them_A": [3.018, 2.979, 2.982, 3.033], "their_changes_from_the_crystal's_percent": [2.5, 1.2, 1.2, 3.0], "each_face's_anions_and_any_foreign_ones_inside": {"top": ["2 F on 1 cation at 1.89 Å, -0.66 e", "2 F on 2 cations at 2.23 Å, -0.78 e", "2 O on 3 cations at 2.11 Å, -1.29 e", "4 O on 4 cations at 2.25 Å, -1.34 e"], "bottom": ["2 F on 1 cation at 1.89 Å, -0.66 e", "2 F on 3 cations at 2.33 Å, -0.77 e", "2 O on 3 cations at 2.12 Å, -1.29 e", "4 O on 4 cations at 2.25 Å, -1.34 e"]}, "cell_A": [[7.159, 0.0, 0.0], [3.58, 6.297, 0.0], [0.0, 0.0, 30.1]], "fractional_positions": {"F": "0.7903 0.4247 0.7678; 0.2861 0.4333 0.7647; 0.4251 0.6704 0.7294; 0.9102 0.6699 0.7293; 0.5149 0.9745 0.2702; 0.0150 0.9745 0.2701; 0.1419 0.2217 0.2323; 0.6411 0.2216 0.2322", "O": "0.9606 0.0812 0.7153; 0.4605 0.0815 0.7138; 0.5942 0.3204 0.6802; 0.0882 0.3201 0.6802; 0.1388 0.7274 0.6696; 0.6401 0.7249 0.6684; 0.7705 0.9678 0.6287; 0.2660 0.9676 0.6287; 0.3039 0.3952 0.6175; 0.8028 0.3974 0.6146; 0.9395 0.6282 0.5796; 0.4356 0.6281 0.5796; 0.4787 0.0468 0.5693; 0.9792 0.0457 0.5687; 0.1117 0.2829 0.5295; 0.6092 0.2829 0.5295; 0.6457 0.7119 0.5192; 0.1452 0.7128 0.5182; 0.2805 0.9440 0.4807; 0.7789 0.9440 0.4807; 0.8190 0.3658 0.4704; 0.3192 0.3654 0.4700; 0.4512 0.6027 0.4307; 0.9498 0.6027 0.4307; 0.9877 0.0279 0.4200; 0.4874 0.0284 0.4194; 0.6219 0.2605 0.3828; 0.1209 0.2605 0.3828; 0.1622 0.6795 0.3712; 0.6622 0.6794 0.3710; 0.7915 0.9223 0.3304; 0.2905 0.9223 0.3304; 0.3340 0.3351 0.3185; 0.8339 0.3354 0.3182; 0.9647 0.5741 0.2843; 0.4643 0.5741 0.2843", "Hf": "0.7833 0.4360 0.7051; 0.2859 0.4307 0.7019; 0.1248 0.7537 0.6011; 0.6267 0.7498 0.6006; 0.4659 0.0715 0.5015; 0.9668 0.0698 0.5010; 0.8088 0.3856 0.4031; 0.3093 0.3845 0.4029; 0.1547 0.6936 0.3052; 0.6550 0.6928 0.3051", "Zr": "0.2724 0.9553 0.6948; 0.7745 0.9552 0.6948; 0.1189 0.2655 0.5969; 0.6185 0.2655 0.5969; 0.4614 0.5805 0.4985; 0.9613 0.5805 0.4985; 0.3019 0.8995 0.3987; 0.8019 0.8995 0.3987; 0.1429 0.2174 0.2950; 0.6428 0.2173 0.2950"}}, "notes_on_the_results": {"doubts": ["The bare film that its change counts from is only metastable, 0.03 J/m² over one that has left the phase, in r²SCAN+rVV10."]}, "run_times": ["a crystal's r²SCAN+rVV10 relaxation in VASP, with steps from PET-MAD, 2 runs (12 atoms): 246 to 255 s each on 16 vCPUs (AMD EPYC).", "a search of the faces with the learned potential PET-MAD, 5 runs (60 to 64 atoms): 301 to 515 s each on 16 vCPUs (AMD EPYC, Intel Xeon).", "a film's r²SCAN+rVV10 relaxation in VASP, with steps from PET-MAD, 7 runs (60 to 64 atoms): 713 to 1,944 s each on 16 vCPUs (AMD EPYC, Intel Xeon).", "relaxations with the learned potential PET-MAD, 3 runs (60 to 64 atoms): 59 to 92 s each on 8 vCPUs (AMD EPYC, Intel Xeon).", "a film's single points in VASP, in r²SCAN+rVV10, r²SCAN, PBEsol and the LDA, with Bader's charges by critic2, 2 runs (60 to 64 atoms): 989 to 1,415 s each on 16 vCPUs (AMD EPYC).", "a film's one-shot HSE06 single point in VASP, after one in r²SCAN+rVV10, 2 runs (60 to 64 atoms): 1,426 to 1,574 s each on 16 vCPUs (AMD EPYC).", "a crystal's single points in VASP, in r²SCAN+rVV10, r²SCAN, PBEsol and the LDA, with Bader's charges by critic2 (12 atoms): 261 s on 8 vCPUs (AMD EPYC).", "a crystal's one-shot HSE06 single point in VASP, after one in r²SCAN+rVV10, 3 runs (12 atoms): 203 to 313 s each on 8 vCPUs (AMD EPYC).", "a crystal's single points in VASP, in r²SCAN+rVV10, r²SCAN, PBEsol and the LDA, with Bader's charges by critic2, 2 runs (12 atoms): 192 to 322 s each on 16 vCPUs (AMD EPYC).", "a molecule's r²SCAN+rVV10 relaxation in VASP, and its single points in the other functionals, 2 runs (2 to 3 atoms): 457 to 496 s each on 16 vCPUs (AMD EPYC)."]}